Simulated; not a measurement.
{"formula": "SrCa(CO3)2", "space_group": "Pmc2_1", "property": "relaxed structure and formation energy", "method": {"name": "r²SCAN", "program": "dft", "known_error": "On oxides and halides in our tests, it missed measured formation enthalpies by 0.07 eV per atom and volumes by 1% on average. Its competing phases and elements may have used any of our builds. Put on one zero, their energies agreed within 0.13 meV per atom in nine of ten, but about one magnetic run in fifty ended in another state."}, "notes": ["A learned potential took the relaxation's first steps, and DFT finished it. No distortion of lower symmetry was looked for, except any that an order of spins or orbitals brings, so the crystal may be unstable against one.", "The hull is built from a list of measured and predicted phases of these elements, in the same method. Most of those were relaxed by a learned potential and then loosely by DFT, which in a few left the potential's cell as it was.", "A label such as C1 counts that element's sites, in the structure's order.", "Our list of phases has no other structure of this formula, so none was compared.", "The gap in r²SCAN is typically 20 to 30% too narrow, by our tests."], "values": {"formation_energy_eV_per_atom": -2.446, "energy_above_hull_meV_per_atom": 3, "cohesive_energy_eV_per_atom": 6.06, "band_gap_eV": 5.5, "gap_is_direct": false, "least_direct_gap_eV": 5.54, "density_g_per_cm3": 3.34, "volume_Å3_per_atom": 12.31, "magnetic_order": "none", "dimensions_of_bonding": 3, "is_polar": true, "nearest_neighbours_Å": {"C–O": 1.26, "Ca–O": 2.37, "Sr–O": 2.56}, "neighbours": {"Sr": "10 O at 2.56 to 2.78 Å", "Ca": "7 O at 2.37 to 2.47 Å [2 more O at 3.28 Å]", "C1 and C2": "3 O at 1.26 to 1.30 Å", "O1": "1 C at 1.26 Å and 2 Sr at 2.56 and 2.59 Å", "O2 and O4": "1 C at 1.28 to 1.29 Å, 1 Ca at 2.43 to 2.47 Å and 2 Sr at 2.65 to 2.78 Å", "O3": "1 C at 1.30 Å, 2 Ca at 2.37 and 2.40 Å and 1 Sr at 2.69 Å"}, "shortest_distances_of_other_pairs_Å": {"Sr–C": 3.08, "Ca–Ca": 3.68, "Sr–Sr": 3.94, "Sr–Ca": 3.99}, "lowest_mixture_of_other_formulas": [{"formula": "CaCO3", "space_group": "R-3c", "share_of_atoms": 0.5, "formation_energy_eV_per_atom": -2.433, "structure_is_from": "the Materials Project"}, {"formula": "SrCO3", "space_group": "Pnma", "share_of_atoms": 0.5, "formation_energy_eV_per_atom": -2.464, "structure_is_from": "the Materials Project"}], "energy_above_that_mixture_meV_per_atom": 3}, "measured": ["Measured: volume 12.24 Å³/atom (diffraction)."], "structure": {"cell": {"a": 5.246, "b": 6.393, "c": 7.343}, "sites": [["Sr", "2a", 0, 0.1115, 0], ["Ca", "2b", 0.5, 0.4823, 0.2947], ["C", "2a", 0, 0.4139, 0.5835], ["C", "2b", 0.5, 0.0383, 0.3222], ["O", "2a", 0, 0.2436, 0.6702], ["O", "2b", 0.5, 0.1504, 0.881], ["O", "4c", 0.211, 0.4923, 0.041], ["O", "4c", 0.2884, 0.1372, 0.2967]], "relaxed_in": "r²SCAN", "before_relaxation": {"source": "a calculated one from the Materials Project", "space_group": "Pmc2_1", "cell": {"a": 5.313, "b": 6.472, "c": 7.442}, "sites": [["Sr", "2a", 0, 0.1118, 0], ["Ca", "2b", 0.5, 0.4791, 0.2968], ["C", "2a", 0, 0.4123, 0.5847], ["C", "2b", 0.5, 0.036, 0.3231], ["O", "2a", 0, 0.2413, 0.6692], ["O", "2b", 0.5, 0.1511, 0.8841], ["O", "4c", 0.2106, 0.4934, 0.0432], ["O", "4c", 0.2891, 0.1347, 0.2966]]}}, "notes_on_the_results": {"notes": ["Through its 10 O, Sr shares faces with 2 Sr, edges with 4 Ca and 3 C, and corners with 2 Sr, 2 Ca and 4 C. Through its 7 O, Ca shares edges with 4 Sr, 2 Ca and 1 C, and corners with 2 Sr and 5 C. Through its 3 O, C1 shares an edge with 1 Sr, and corners with 2 Sr and 4 Ca. Through its 3 O, C2 shares edges with 2 Sr and 1 Ca, and corners with 2 Sr and 1 Ca.", "The formation energy is relative to fcc Sr (ferromagnetic in r²SCAN, unlike the real metal; the moments lower that metal by about 8 meV per Sr atom), fcc Ca, graphite and O₂ molecules.", "The relaxed crystal is itself among the listed phases, one from the Materials Project, and the Materials Project or the COD lists a sample in its space group.", "No moments survive from a start with parallel spins.", "The band gap is indirect, from a point near k = (0, 0.33, 0) to Γ. The least direct gap lies at a point near k = (0, 0.13, 0). Here k is in the reciprocal axes of the conventional cell."]}, "run_times": {"relaxation_and_ground_state": ["r²SCAN single point, 2 runs (20 atoms): 21 s (48 k-points, spin-polarised) and 30 s (160 k-points) on 4 vCPUs (AMD EPYC).", "r²SCAN relaxation (20 atoms, 48 k-points, 6 steps): 11 s on 16 vCPUs (AMD EPYC).", "r²SCAN single point with band energies (20 atoms, 54 k-points, bands at 72 k-points): 15 s on 16 vCPUs (AMD EPYC).", "r²SCAN single point with band energies (20 atoms, 54 k-points, bands at 18 k-points): 20 s on 4 vCPUs (AMD EPYC).", "Together these used 12 vCPU-minutes."]}}